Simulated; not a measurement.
{"formula": "RbKTcCl6", "space_group": "P-31c", "property": "magnetic ordering temperature, exchange couplings and magnons", "method": {"name": "r²SCAN+rVV10 fit to collinear orders' energies, with a classical Monte Carlo", "program": "The DFT code and UppASD 6.0.2", "known_error": "On insulators in our tests, it came within a quarter of the measured ordering temperature for 8 of 17, and was mostly too high."}, "notes": ["These values belong to the calculated collinear order, which may well not be the real one, and another order would have others.", "The couplings are from the energies of collinear orders, with the relaxed crystal held. 9 runs were made, in cells of up to 36 atoms. The k-meshes have 36 to 75 points.", "The model leaves out anisotropy, which can hold a collinear order against a small gain.", "The Curie–Weiss temperature is much rougher than an ordering temperature, and can have the wrong sign where couplings compete.", "A coupling's neighbours are the number of such pairs that an atom of its first site has, on average.", "With the same couplings, quantum spins S would have mean-field and Curie–Weiss temperatures (S + 1)/S times as large as these classical ones.", "The remaining notes are on the crystal's structure and ground state.", "Without a U, the gap in r²SCAN+rVV10 of a compound with moments on an open d shell can be several times too narrow.", "r²SCAN+rVV10 can choose the wrong magnetic order, or give one to a crystal that really has none."], "caution": "Some of these results are doubtful; see the notes after them.", "structure": {"cell": {"a": 7.498, "c": 11.516}, "sites": [["Rb", "2b", 0, 0, 0], ["K", "2c", "1/3", "2/3", 0.25], ["Tc", "2d", "2/3", "1/3", 0.25], ["Cl", "12i", 0.0741, 0.4116, 0.6312]], "relaxed_in": "r²SCAN+rVV10", "starting_structure": "a calculated one from the Alexandria database"}, "values": {"neel_temperature_K": null, "mean_field_temperature_K": null, "curie_weiss_temperature_K": -8.1, "model_keeps_the_order": false, "magnon_bandwidth_meV": null, "mean_spins_with_what_they_induce_μB": {"Tc": 3.0}, "chief_couplings": [{"pair": "Tc–Tc", "distance_Å": 7.2, "neighbours": 6, "spins": "67% opposed", "J_meV": -0.18}, {"pair": "Tc–Tc", "distance_Å": 7.5, "neighbours": 6, "spins": "67% opposed", "J_meV": -0.15}, {"pair": "Tc–Tc", "distance_Å": 10.4, "neighbours": 6, "spins": "parallel", "J_meV": -0.01}]}, "ground_state": {"method": "r²SCAN+rVV10", "program": "dft", "energy_above_hull_meV_per_atom": 93, "magnetic_order": "antiferromagnetic"}, "notes_on_the_results": {"notes": ["They are fitted to E = −Σ J e·e over pairs of unit vectors, so a positive J favours parallel spins. There are 3 couplings, out to 10.4 Å, which take in those of longer bonds. The fit misses the energies by 0.00 meV per spin, where those energies span 1.4 meV per spin.", "All of one atom's couplings add up to: Tc +0.62 meV. In such a sum each counts as positive where it favours this order. In the model, parallel spins lie 1.4 meV per spin above this order, with the structure held.", "Cooled in UppASD, the model ends in a spiral or canted state, 0.02 meV per spin below this order. That gain is 6.8% of the cooled state's energy. In that state the Tc–Tc pairs at 7.20 Å that are parallel in this order have a mean cosine of −0.04, and the Tc–Tc pairs at 7.50 Å that are opposed in this order have a mean cosine of −0.48.", "In a classical Monte Carlo (UppASD) the cooled state orders at 0.83 K, against 2.6 K in mean field. Since that state isn't the collinear order that was calculated, neither of its temperatures is given as a value.", "The remaining notes are on the crystal's structure and ground state.", "The spins lie 7.2 Å or more apart and hardly couple, so they would be paramagnetic at all but the lowest temperatures."]}, "run_times": {"this_property": ["r²SCAN+rVV10 single point, 8 runs (spin-polarised): from 62 s (18 atoms, 75 k-points) to 7.0 min (36 atoms, 40 k-points) on 4 vCPUs (Intel Xeon), summing to 25 min.", "r²SCAN+rVV10 single point (36 atoms, 40 k-points, spin-polarised): 58 s on 16 vCPUs (Intel Xeon).", "UppASD, classical Heisenberg Monte Carlo temperature scan with the model's ground state (4 spins and 36 couplings per cell, supercells of some thousands of spins): 75 s on 16 vCPUs (AMD EPYC).", "Together these used 2.3 vCPU-hours."]}}